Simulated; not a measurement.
{"formula": "CuBe2GaSe4", "space_group": "I-42m", "property": "lattice thermal conductivity", "of": {"temperature_K": 600}, "method": {"name": "the phonons' Boltzmann equation with three-phonon, four-phonon and isotope scattering, and wave-like tunnelling between branches, on forces from r²SCAN", "program": "The DFT code, phono3py 4.13 and FourPhonon 1.3, with our own scripts for the force constants", "known_error": "In our test of r²SCAN near 300 K on 44 crystals that are bonded in three dimensions, it lay typically 13% above single crystals' measured values and 50% above polycrystals', and one in ten was off by a factor of 2."}, "notes": ["The crystal is taken as perfectly ordered, and any mixing of its elements on one kind of site, as in a solid solution, would usually lower the conductivity, and greatly if their masses differ widely.", "The conductivity is a mean over directions, for the perfect lattice as it is at 0 K, whether or not that survives to this temperature.", "The force constants were fitted to the forces in 140 randomly displaced supercells, with Born charges found by perturbation theory with r²SCAN.", "The strongest bonds set the cubic forces' share, which says little of a loosely held atom.", "The carriers' medians are weighted by the heat that each mode carries, and that of the free path needn't be the product of the other two. These medians follow whichever modes still carry the heat, so more scattering can raise them.", "Branches are counted from the lowest at each wavevector.", "The phonons' mesh has 1,210 wavevectors, and a listed mode's share of the heat is that of all its equivalent wavevectors together. The modes nearest Γ also stand for the longer waves that the mesh misses, so their shares, and those of the lowest frequencies, depend on the mesh. The four-phonon rates are sampled at random, so the lifetime and share of a mode that is scattered mostly that way can be far off.", "Tunnelling between branches is in the conductivity, and is left out of the shares of the heat and of the medians.", "The grains' walls are taken to scatter every phonon. The values by axis within one grain have the bulk crystal's tunnelling.", "Wavevectors q are in the reciprocal axes of the conventional cell.", "The remaining notes are on the crystal's structure and ground state.", "r²SCAN puts Cu's and Ag's filled d levels too high, so such a compound's gap is typically 0.6 to 1.1 eV too narrow, and can close."], "values": {"conductivity_W_per_m_K": 7.4, "conductivity_by_axis_W_per_m_K": {"a": 7.8, "b": 7.8, "c": 6.6}, "isotopically_pure_conductivity_W_per_m_K": 7.5, "conductivity_in_100_nm_grains_W_per_m_K": 4.2, "conductivity_by_axis_within_one_100_nm_grain_W_per_m_K": {"a": 4.6, "b": 4.6, "c": 3.3}, "frequency_below_which_heat_is_carried_in_100_nm_grains_cm-1": {"50%": 64, "90%": 151}, "percent_of_heat_by_the_lowest_three_branches_in_100_nm_grains": 67, "lattice_thermal_diffusivity_mm2_per_s": 3.6, "isochoric_heat_capacity_MJ_per_m3_K": 2.06, "heat_carriers": {"median_free_path_nm": 72, "median_speed_km_per_s": 2.5, "median_lifetime_ps": 25, "percent_of_heat_capacity_that_carries_half_the_heat": 0.93}, "frequency_below_which_heat_is_carried_cm-1": {"50%": 49, "90%": 132}, "percent_of_heat_by_frequency_cm-1": {"0 to 20": 14, "20 to 40": 23, "40 to 60": 26, "60 to 80": 16, "80 to 100": 4, "100 to 120": 4, "120 to 140": 5, "140 to 160": 4, "over 160": 4}, "percent_of_heat_by_branch": {"1": 37, "2": 24, "3": 19, "4": 1, "5": 1, "6": 1, "7 to 24": 17}, "modes_that_carry_the_most_heat": [{"branch": 1, "at": "q = (1/11, 0, 1/5)", "equivalent_wavevectors": 8, "frequency_cm-1": 20, "speed_km_per_s": 2.4, "lifetime_ps": 230, "percent_of_heat": 4.9}, {"branch": 3, "at": "q = (1/11, 0, 0)", "equivalent_wavevectors": 4, "frequency_cm-1": 27, "speed_km_per_s": 4.7, "lifetime_ps": 76, "percent_of_heat": 3.6}, {"branch": 3, "at": "q = (1/11, 0, 1/5)", "equivalent_wavevectors": 8, "frequency_cm-1": 43, "speed_km_per_s": 5.0, "lifetime_ps": 35, "percent_of_heat": 3.4}, {"branch": 1, "at": "q = (1/11, 0, 0)", "equivalent_wavevectors": 4, "frequency_cm-1": 17, "speed_km_per_s": 3.1, "lifetime_ps": 110, "percent_of_heat": 2.3}, {"branch": 2, "at": "q = (1/11, 0, 0)", "equivalent_wavevectors": 4, "frequency_cm-1": 19, "speed_km_per_s": 3.1, "lifetime_ps": 99, "percent_of_heat": 2.1}, {"branch": 3, "at": "q = (1/11, 1/11, 0)", "equivalent_wavevectors": 4, "frequency_cm-1": 41, "speed_km_per_s": 4.9, "lifetime_ps": 45, "percent_of_heat": 2.0}, {"branch": 1, "at": "q = (1/11, 1/11, 0)", "equivalent_wavevectors": 4, "frequency_cm-1": 19, "speed_km_per_s": 2.3, "lifetime_ps": 190, "percent_of_heat": 1.9}, {"branch": 2, "at": "q = (1/11, 1/11, 1/5)", "equivalent_wavevectors": 8, "frequency_cm-1": 26, "speed_km_per_s": 2.5, "lifetime_ps": 85, "percent_of_heat": 1.9}], "heat_capacity_weighted_anharmonic_linewidth_percent_of_frequency": 2.3, "cubic_forces_at_classical_thermal_displacements_percent_of_harmonic": 25, "four_phonon_percent_of_heat_carrying_phonons_scattering": 17, "tunnelling_percent_of_conductivity": 2}, "structure": {"cell": {"a": 5.37, "c": 10.769}, "sites": [["Cu", "2a", 0, 0, 0], ["Be", "4d", 0, 0.5, 0.25], ["Ga", "2b", 0, 0, 0.5], ["Se", "8i", 0.248, 0.248, 0.1355]], "relaxed_in": "r²SCAN", "starting_structure": "a calculated one, made by putting other elements into a structure from the Materials Project or the Crystallography Open Database and relaxing it with the learned potential PET-OMat"}, "ground_state": {"method": "r²SCAN", "program": "dft", "energy_above_hull_meV_per_atom": 26, "magnetic_order": "none"}, "notes_on_the_results": {"notes": ["The conductivity would be 23% higher without four-phonon scattering, and 1% lower in the relaxation-time approximation.", "Our own correction for the longest sound waves, which phono3py's mesh samples poorly, gives 12% of the conductivity.", "Tunnelling isn't calculated again for the mean values without four-phonon scattering, with one isotope of each element and in grains, but is held at 0.18 W/(m K).", "By the fitted force constants, the lowest optical mode at Γ is 98 cm⁻¹, moving the atoms mostly perpendicular to c, with 54% of its kinetic energy on Se and 42% on Cu; and the lowest mode of the waves that double the cell, at q = (1/2, 1/2, 0), is 67 cm⁻¹, moving the atoms mostly perpendicular to c, with 45% of its kinetic energy on Se, 36% on Cu and 19% on Ga.", "A separate calculation of its harmonic spectrum, by frozen waves, found no imaginary mode at its own wavevectors."]}, "run_times": {"this_property": ["Drawing of randomly displaced supercells: 2 s on 4 vCPUs (AMD EPYC).", "r²SCAN single point, 70 runs: from 9 s (40 atoms, 9 k-points) to 23 s (40 atoms, 24 k-points) on 16 vCPUs (AMD EPYC), summing to 16 min.", "r²SCAN single point, 74 runs: from 14 s (24 atoms, 9 k-points) to 40 s (32 atoms, 12 k-points) on 4 vCPUs (AMD EPYC), summing to 33 min.", "r²SCAN DFPT permittivity and Born charges with their ground state (8 atoms, 5×5×5 k-mesh, further k-points of its own for the field's response): 24 s on 16 vCPUs (AMD EPYC).", "phono3py and FourPhonon, phonon Boltzmann transport with three-phonon scattering and randomly sampled four-phonon processes, after a fit of force constants to given forces (8 atoms, 1,210 three-phonon q-points): 2.4 min on 16 vCPUs (AMD EPYC).", "Together these used 7.1 vCPU-hours."]}}